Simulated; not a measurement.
{"material": "amorphous SiO₂/largely crystalline HfO₂ with an oxide layer of 50% Mo and 50% Tm", "family": "dipole layers between amorphous silica and largely crystalline hafnia", "design": {"dopant": "Mo", "codopant": "Tm", "share": 50}, "added_cations_1e14_per_cm2": {"Mo": 3.63, "Tm": 3.63}, "method": "Learned potentials made this structure. NEP89 quenched the two films, and PET-MAD relaxed them, and then, with every mass set to 25 u, melted the middle of the stack at 5000 K, held it at 3200 K for 4.5 ps, cooled it to 1400 K in 9 ps and then to 100 K, and relaxed it. r²SCAN in our DFT code at 500 eV (PAW, Γ point, dipole correction) then relaxed it for up to 12 steps, towards 0.12 eV/Å. Atoms tagged 0 stayed where the potentials put them, and those tagged 2 moved as one body. The undoped stacks' and crystalline oxides' values were calculated beforehand in our DFT code, with the same PAW files. A threshold shift is the vacuum step of a blank, which is the same stack with a layer of HfO₂, less this stack's. The learned potential is poor for open 4f shells, so it melted Lu in place of Tm, and only the DFT relaxation tells the two apart. There Tm is trivalent, with its 4f electrons held in the core, so their levels are left out of the gap.", "check_against_measurements": "This method missed its check: for six elements, differences between mean shifts were 0.32 V off, where 0.25 was allowed and predicting no change gives 0.44. That supports a large change's direction, and not its size. The other quantities are unchecked. No measured shift was compared for Mo. No measured shift was compared for Tm.", "limits": "There is no silicon channel, gate metal or fixed charge, and the layer was put at the interface by hand. The potentials have no explicit long-range electrostatics. PET-MAD's energies favour large dipoles more than r²SCAN's do, so it probably exaggerates differences between layers. The slab's free faces can set its gap. The melt's height is fixed by an assumed volume for each oxide, which the added thickness mostly repeats.", "note": "This is one small glass. Its step scatters from glass to glass by 0.6 to 1.2 V, depending on the layer, so only the mean of many is a prediction. A state's shares are as our DFT code divides it among the atoms, and another division would give other shares.", "caution": "Some of these results are doubtful; see the notes after them.", "zero_of_the_shifts": "The blank only adds HfO₂ to HfO₂, which should shift nothing, yet its vacuum step lies 0.26 ± 0.05 V from that of the stack with no layer, for an unknown cause. So the zero of these shifts is unsure by about that much, and those from the blank were mostly more negative than the measured ones. This layer's mean shift is negative from the blank and positive from the stack with no layer, so the calculation doesn't show which way it moves a threshold.", "threshold_shift_of_all_cells_V": {"mean": -0.023, "standard_error": 0.073, "cells": 126, "mean_from_the_stack_with_no_layer": 0.239}, "r2SCAN": {"vacuum_step_hafnia_less_silica_eV": -0.708, "slab_gap_eV": 2.647, "highest_filled_state_shares": {"O": 0.95, "Si": 0.04, "Hf": 0.0, "Mo": 0.0, "Tm": 0.01}, "lowest_empty_state_shares": {"O": 0.4, "Si": 0.0, "Hf": 0.03, "Mo": 0.55, "Tm": 0.02}, "threshold_shift_V": -0.915, "largest_force_left_eV_per_angstrom": 0.031, "dopants": {"Mo": {"effective_coordination_number": 3.94, "oxygen_bond_angstrom": 1.78, "share_of_its_oxygens_on_Si": 0.06, "share_of_its_oxygens_on_Hf": 0.47}, "Tm": {"effective_coordination_number": 4.99, "oxygen_bond_angstrom": 2.189, "share_of_its_oxygens_on_Si": 0.56, "share_of_its_oxygens_on_Hf": 0.11}}, "Si_O_Si_bridges": 44, "oxygens_on_one_Si": 8, "O_O_bonds": 0}, "structure_from_the_learned_potentials": {"cell_angstrom": [10.5, 10.5, 30.0], "elements": "O Si O Si O O O Si Si Si Si O O O O O O O Si O O O O O O O O Si Si O O O Si Si Si Si O O O O O Si O Si Si O O Si O O O Si Si Si O O Si O O O O O O O O O O Si Si O O Si O O O O Hf O Hf O Hf O O O O O O O Hf O O O O Hf O Hf Hf Hf Hf Hf O O O O O O O O Hf Hf O O O O O O O O Hf Hf O O Hf O Hf O O Hf O Hf O Hf O O Hf O Hf O Hf Hf O Hf O O O O O Mo Mo O O Tm Mo O Tm Tm O O O O Tm O O O O O O O O Mo", "tags": "11100011011101111000110011011101001011001111000111100000000100000100000112211211111112122112122122112222121111211122211212222222211211212212112211111111111111111111111111", "positions_angstrom": [[8.269, 4.793, 12.443], [2.565, 1.733, 12.29], [6.231, 2.802, 9.485], [8.991, 2.382, 6.452], [5.299, 9.043, 7.351], [9.316, 6.219, 5.366], [2.787, 0.559, 15.532], [8.296, 0.748, 11.692], [4.609, 7.704, 7.934], [1.838, 4.499, 11.65], [5.939, 4.25, 10.101], [1.742, 0.444, 12.936], [9.418, 9.768, 7.713], [9.702, 1.082, 12.467], [6.966, 5.429, 9.727], [3.098, 5.123, 12.39], [4.498, 4.993, 9.68], [3.86, 3.095, 8.239], [1.38, 1.75, 6.81], [6.755, 5.609, 5.358], [1.662, 3.028, 12.386], [4.373, 7.965, 9.546], [10.026, 8.776, 5.364], [5.055, 3.831, 6.099], [2.297, 7.036, 10.602], [8.4, 1.394, 10.204], [8.08, 2.36, 7.805], [2.928, 8.465, 10.459], [9.44, 5.582, 11.627], [9.049, 7.121, 11.9], [10.437, 7.407, 7.563], [5.859, 4.096, 11.72], [5.292, 5.45, 6.032], [2.692, 6.386, 6.382], [2.538, 0.656, 9.438], [8.342, 5.941, 8.991], [3.661, 8.757, 11.936], [9.476, 5.408, 9.989], [0.071, 2.704, 6.724], [8.96, 0.892, 5.747], [2.067, 4.268, 9.999], [0.177, 0.052, 13.215], [0.417, 5.173, 12.051], [9.495, 8.592, 11.502], [9.948, 10.167, 6.215], [8.339, 5.241, 7.55], [8.464, 3.611, 5.532], [7.338, 1.686, 9.041], [8.248, 9.624, 11.542], [0.092, 9.067, 12.594], [3.917, 1.509, 13.129], [4.161, 2.634, 6.717], [5.199, 0.071, 7.866], [8.218, 5.172, 5.932], [0.951, 0.298, 6.212], [2.693, 2.35, 6.045], [10.4, 7.28, 5.932], [2.547, 5.174, 7.476], [3.906, 0.121, 8.844], [10.17, 8.656, 10.026], [8.208, 7.57, 8.832], [5.4, 6.366, 7.398], [3.919, 6.022, 5.348], [6.625, 0.3, 8.573], [1.715, 1.569, 8.374], [2.857, 1.533, 10.727], [4.995, 1.237, 6.74], [9.597, 8.398, 8.563], [3.162, 4.442, 8.803], [3.12, 7.67, 7.276], [1.366, 6.71, 5.531], [6.694, 5.001, 12.885], [2.587, 4.702, 19.012], [1.844, 9.818, 24.647], [1.845, 6.321, 24.652], [4.601, 2.51, 16.402], [4.03, 4.605, 20.443], [1.843, 2.818, 24.648], [6.875, 10.076, 19.114], [8.106, 6.304, 20.676], [4.084, 0.997, 20.489], [2.822, 6.399, 20.774], [2.908, 2.664, 20.416], [5.368, 6.3, 20.866], [3.066, 0.652, 18.434], [4.249, 4.571, 22.638], [5.348, 4.367, 18.848], [9.499, 4.576, 22.637], [2.995, 8.069, 24.223], [0.422, 1.159, 19.143], [0.155, 9.855, 20.991], [9.503, 8.068, 22.638], [0.035, 8.073, 19.14], [2.992, 1.069, 24.22], [6.77, 1.071, 22.835], [1.324, 6.359, 19.346], [0.409, 9.819, 23.118], [5.66, 6.32, 23.122], [4.045, 8.004, 20.43], [9.089, 8.085, 20.547], [9.496, 1.075, 22.635], [1.524, 4.571, 22.833], [9.536, 9.823, 24.586], [9.534, 2.823, 24.588], [5.509, 1.206, 19.095], [9.537, 6.32, 24.594], [7.485, 8.124, 19.132], [0.116, 6.298, 21.013], [1.311, 9.766, 19.296], [9.222, 4.614, 20.558], [6.774, 4.572, 22.832], [8.068, 9.315, 14.887], [0.175, 2.924, 20.966], [5.442, 9.681, 20.719], [4.246, 1.07, 22.638], [7.096, 6.32, 24.651], [4.286, 9.821, 24.596], [1.997, 9.7, 9.937], [6.746, 2.841, 19.558], [8.241, 1.071, 24.22], [5.487, 10.318, 14.485], [4.286, 6.318, 24.591], [8.246, 8.07, 24.222], [1.529, 8.07, 22.832], [2.992, 4.568, 24.222], [7.093, 2.822, 24.649], [6.776, 8.069, 22.834], [5.656, 2.822, 23.122], [7.095, 9.819, 24.648], [9.379, 1.148, 20.54], [1.813, 2.705, 17.143], [5.657, 9.819, 23.123], [8.146, 2.832, 21.007], [8.193, 9.951, 20.698], [0.406, 2.821, 23.119], [6.35, 4.168, 14.27], [8.244, 4.571, 24.221], [1.52, 1.07, 22.831], [1.305, 3.063, 19.223], [0.408, 6.321, 23.122], [5.35, 2.876, 21.047], [6.698, 6.227, 19.018], [4.251, 8.076, 22.641], [4.283, 2.82, 24.59], [6.005, 9.743, 17.193], [7.049, 1.341, 12.444], [1.792, 6.577, 17.182], [9.945, 9.415, 16.266], [3.413, 7.25, 17.074], [6.908, 6.008, 17.102], [4.16, 5.859, 16.289], [3.543, 9.782, 13.843], [6.85, 10.262, 15.694], [2.609, 8.132, 18.865], [4.316, 6.479, 11.542], [5.831, 2.079, 13.833], [4.804, 7.32, 18.52], [6.032, 6.439, 12.806], [0.896, 9.76, 17.23], [10.472, 0.009, 14.805], [5.769, 4.561, 16.384], [7.175, 1.499, 15.593], [8.006, 1.312, 18.988], [3.428, 8.445, 15.772], [8.564, 9.971, 17.279], [0.078, 4.673, 19.004], [2.877, 9.847, 20.658], [9.972, 7.756, 16.021], [7.863, 4.429, 19.023], [3.144, 1.584, 16.871]]}, "structure_after_r2SCAN": {"cell_angstrom": [10.5, 10.5, 30.0], "elements": "O Si O Si O O O Si Si Si Si O O O O O O O Si O O O O O O O O Si Si O O O Si Si Si Si O O O O O Si O Si Si O O Si O O O Si Si Si O O Si O O O O O O O O O O Si Si O O Si O O O O Hf O Hf O Hf O O O O O O O Hf O O O O Hf O Hf Hf Hf Hf Hf O O O O O O O O Hf Hf O O O O O O O O Hf Hf O O Hf O Hf O O Hf O Hf O Hf O O Hf O Hf O Hf Hf O Hf O O O O O Mo Mo O O Tm Mo O Tm Tm O O O O Tm O O O O O O O O Mo", "tags": "11100011011101111000110011011101001011001111000111100000000100000100000112211211111112122112122122112222121111211122211212222222211211212212112211111111111111111111111111", "positions_angstrom": [[8.361, 4.825, 12.343], [2.758, 1.812, 12.233], [6.254, 2.784, 9.523], [8.991, 2.382, 6.452], [5.299, 9.043, 7.351], [9.316, 6.219, 5.366], [2.99, 0.78, 15.352], [8.458, 0.805, 11.667], [4.609, 7.704, 7.934], [1.932, 4.554, 11.664], [5.955, 4.241, 10.108], [1.963, 0.486, 12.818], [9.418, 9.768, 7.713], [9.937, 1.135, 12.294], [6.981, 5.42, 9.726], [3.191, 5.217, 12.368], [4.518, 4.978, 9.668], [3.86, 3.095, 8.239], [1.38, 1.75, 6.81], [6.755, 5.609, 5.358], [1.843, 3.088, 12.423], [4.382, 7.965, 9.536], [10.026, 8.776, 5.364], [5.055, 3.831, 6.099], [2.304, 7.09, 10.623], [8.469, 1.37, 10.146], [8.08, 2.36, 7.805], [2.945, 8.507, 10.48], [9.545, 5.632, 11.589], [9.183, 7.164, 11.925], [10.437, 7.407, 7.563], [5.904, 4.157, 11.735], [5.292, 5.45, 6.032], [2.692, 6.386, 6.382], [2.563, 0.698, 9.447], [8.342, 5.941, 8.991], [3.78, 8.79, 11.894], [9.531, 5.468, 9.954], [0.071, 2.704, 6.724], [8.96, 0.892, 5.747], [2.09, 4.299, 10.01], [0.395, 0.126, 13.092], [0.494, 5.177, 12.045], [9.605, 8.637, 11.513], [9.948, 10.167, 6.215], [8.339, 5.241, 7.55], [8.464, 3.611, 5.532], [7.356, 1.674, 9.043], [8.364, 9.674, 11.6], [0.26, 9.12, 12.54], [4.148, 1.583, 12.998], [4.161, 2.634, 6.717], [5.199, 0.071, 7.866], [8.218, 5.172, 5.932], [0.951, 0.298, 6.212], [2.693, 2.35, 6.045], [10.4, 7.28, 5.932], [2.547, 5.174, 7.476], [3.906, 0.121, 8.844], [10.203, 8.673, 10.004], [8.208, 7.57, 8.832], [5.4, 6.366, 7.398], [3.919, 6.022, 5.348], [6.625, 0.3, 8.573], [1.715, 1.569, 8.374], [2.963, 1.654, 10.653], [4.995, 1.237, 6.74], [9.597, 8.398, 8.563], [3.162, 4.442, 8.803], [3.12, 7.67, 7.276], [1.366, 6.71, 5.531], [6.822, 5.087, 12.826], [3.054, 5.003, 18.857], [2.316, 10.124, 24.466], [2.317, 6.626, 24.47], [4.948, 2.664, 16.087], [4.501, 4.896, 20.273], [2.314, 3.124, 24.466], [7.367, 10.38, 18.905], [8.565, 6.59, 20.52], [4.562, 1.275, 20.31], [3.284, 6.705, 20.614], [3.389, 2.94, 20.21], [5.835, 6.583, 20.681], [3.521, 0.9, 18.208], [4.721, 4.876, 22.457], [5.792, 4.625, 18.654], [9.97, 4.882, 22.456], [3.467, 8.375, 24.042], [0.904, 1.457, 18.975], [0.614, 10.155, 20.813], [9.974, 8.374, 22.457], [0.476, 8.359, 18.984], [3.463, 1.374, 24.039], [7.242, 1.377, 22.653], [1.777, 6.652, 19.193], [0.881, 10.124, 22.937], [6.132, 6.626, 22.941], [4.497, 8.306, 20.259], [9.534, 8.378, 20.387], [9.967, 1.381, 22.454], [1.996, 4.876, 22.652], [10.007, 10.128, 24.405], [10.005, 3.128, 24.406], [5.99, 1.5, 18.916], [10.009, 6.626, 24.412], [7.929, 8.408, 18.992], [0.571, 6.594, 20.844], [1.755, 10.053, 19.12], [9.69, 4.914, 20.382], [7.246, 4.877, 22.651], [8.372, 9.402, 14.814], [0.651, 3.23, 20.785], [5.898, 9.976, 20.542], [4.717, 1.376, 22.456], [7.568, 6.626, 24.47], [4.758, 10.127, 24.414], [2.019, 9.771, 10.011], [7.232, 3.128, 19.399], [8.712, 1.376, 24.038], [5.758, 10.442, 14.393], [4.758, 6.623, 24.41], [8.717, 8.375, 24.041], [2.001, 8.375, 22.65], [3.463, 4.874, 24.04], [7.565, 3.128, 24.468], [7.248, 8.374, 22.652], [6.128, 3.127, 22.94], [7.567, 10.124, 24.467], [9.857, 1.448, 20.361], [2.224, 3.004, 16.973], [6.129, 10.125, 22.941], [8.619, 3.13, 20.842], [8.655, 10.261, 20.507], [0.878, 3.126, 22.937], [6.579, 4.296, 14.233], [8.715, 4.876, 24.04], [1.992, 1.375, 22.65], [1.776, 3.364, 19.047], [0.88, 6.627, 22.941], [5.824, 3.186, 20.867], [7.158, 6.53, 18.856], [4.723, 8.381, 22.459], [4.755, 3.125, 24.409], [6.316, 9.898, 17.102], [7.289, 1.477, 12.469], [2.207, 6.855, 17.048], [10.246, 9.617, 16.173], [3.836, 7.494, 16.935], [7.292, 6.302, 16.935], [4.552, 6.105, 16.119], [3.802, 9.906, 13.758], [7.144, 10.372, 15.58], [3.051, 8.432, 18.7], [4.433, 6.55, 11.5], [6.016, 2.213, 13.849], [5.214, 7.546, 18.36], [6.18, 6.53, 12.731], [1.21, 10.042, 17.084], [10.702, 0.172, 14.68], [6.146, 4.786, 16.343], [7.493, 1.599, 15.5], [8.503, 1.632, 18.807], [3.816, 8.694, 15.637], [8.855, 10.198, 17.18], [0.542, 4.968, 18.832], [3.332, 10.157, 20.475], [10.33, 7.957, 15.974], [8.315, 4.731, 18.851], [3.473, 1.81, 16.648]]}, "notes_on_the_results": {"known_limit": "Where our DFT code holds a lanthanide's 4f shell in the core, it uses pslibrary's PAW files with an added f projector. That projector was set by agreement with VASP, so a repeat in VASP isn't wholly independent. "}, "run_times": ["melt and quench of 2 cells with the learned potential PET-MAD, 64 runs (170 atoms): 2,460 to 6,256 s each on 4 vCPUs (AMD EPYC, Intel Xeon).", "r²SCAN relaxation in our DFT code, 127 runs (170 atoms): 142 to 1,276 s each on 16 vCPUs (AMD EPYC, Intel Xeon).", "HSE06 single point in our DFT code, 4 runs (170 atoms): 620 to 1,234 s each on 16 vCPUs (AMD EPYC, Intel Xeon)."]}